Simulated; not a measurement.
{"formula": "MgSiN2", "space_group": "Pna2_1", "property": "surface energy and band edges", "of": {"face": "(1 0 0)", "termination": "N, with MgSi at 0.17 Å, N at 0.32 Å and N at 0.83 Å beneath it as cut"}, "method": {"name": "r²SCAN on a slab, with HSE06 for the band edges that are marked so", "program": "dft", "known_error": "In our tests on ten faces, ionisation energies were on average 0.4 eV off in HSE06 and 0.8 in r²SCAN, and up to 1.1 and 1.7 too low (MgO), and seven faces' affinities 0.3 and 0.4 eV off on average, and up to 0.9 and 1.2; the surface energy is untested."}, "notes": ["The band edges are the crystal's own, and leave out the face's states in the gap.", "The cut breaks 6.2 Mg–N (2.07 Å) and 6.2 Si–N (1.76 Å) bonds per nm², for the two new faces together.", "The slab is bare and stoichiometric. A learned potential (PET-OMat) chose its cut and starting positions, from which r²SCAN relaxed it, with its middle held. A reconstruction may have been missed.", "The remaining notes are on the crystal's structure and ground state.", "The gap in r²SCAN is typically 20 to 30% too narrow, by our tests."], "caution": "Some of these results are doubtful; see the notes after them.", "values": {"surface_energy_J_per_m2": 2.11, "ionisation_energy_eV": 5.68, "electron_affinity_eV": 0.92, "ionisation_energy_hse06_eV": 6.2, "electron_affinity_hse06_eV": 0.67, "gap_at_face_eV": 2.71, "filled_surface_states_above_valence_top_eV": 0.77, "empty_surface_states_below_conduction_bottom_eV": 1.28, "tensile_surface_stress_averaged_over_directions_N_per_m": -0.6, "outer_atoms_move_out_from_slab_middle_A": {"N": -0.05}}, "structure": {"cell": {"a": 5.271, "b": 6.454, "c": 4.985}, "sites": [["Mg", "4a", 0.0846, 0.1228, 0], ["Si", "4a", 0.0701, 0.6255, 0.0124], ["N", "4a", 0.0484, 0.5953, 0.3594], ["N", "4a", 0.1094, 0.1557, 0.423]], "relaxed_in": "r²SCAN", "starting_structure": "a calculated one from the Materials Project", "slab": {"atoms": 48, "thickness_A": 15.8, "surface_cell": {"a": 4.98, "b": 6.45, "gamma": 90.0}}}, "ground_state": {"method": "r²SCAN", "program": "dft", "energy_above_hull_meV_per_atom": 0, "magnetic_order": "none"}, "notes_on_the_results": {"notes": ["Those states suggest that broken Si–N bonds are left dangling, and a face that rebonds can have a far lower energy and other band edges.", "The remaining notes are on the crystal's structure and ground state.", "Learned potentials relaxed some other structures of this formula and put them higher, and DFT didn't calculate them, so one may still be lower."]}, "run_times": {"this_property": ["The learned potential PET-OMat, screening and relaxations of candidate slabs, 3 runs (at most 128 atoms): from 92 s (1 face) to 8.1 min (13 faces) on 16 vCPUs, summing to 12 min.", "r²SCAN relaxation in a fixed cell, 6 runs (cell with vacuum): from 24 s (32 atoms, 16 k-points, 4 steps) to 2.6 min (48 atoms, 8 k-points, 4 steps) on 16 vCPUs, summing to 7.4 min.", "r²SCAN single point, 9 runs: from 5 s (16 atoms, 100 k-points) to 24 s (32 atoms, 20 k-points, cell with vacuum) on 4 vCPUs (AMD EPYC), summing to 1.9 min.", "r²SCAN single point, 9 runs: from 13 s (48 atoms, 15 k-points, cell with vacuum) to 6.1 min (80 atoms, 77 k-points, cell with vacuum) on 16 vCPUs, summing to 13 min.", "r²SCAN single point (160 atoms, 42 k-points, cell with vacuum): 13 min on 32 vCPUs (AMD EPYC).", "r²SCAN single point with band energies, 3 runs (cell with vacuum): from 41 s (48 atoms, 20 k-points, bands at 29 k-points) to 1.7 min (80 atoms, 15 k-points, bands at 22 k-points) on 16 vCPUs (AMD EPYC), summing to 3.1 min.", "r²SCAN single point with band energies, 2 runs (16 atoms, bands at 1 k-point): 4 s (54 k-points) and 9 s (36 k-points) on 4 vCPUs.", "HSE06 single point with band energies (16 atoms, 36 k-points, bands at 1 k-point): 28 s on 16 vCPUs (AMD EPYC).", "HSE06 single point, 3 runs (cell with vacuum): from 65 s (32 atoms, 6 k-points) to 2.9 min (48 atoms, 6 k-points) on 16 vCPUs (AMD EPYC), summing to 5.2 min.", "Together these used 18 vCPU-hours.", "These runs were for 5 cuts of its faces together."]}}